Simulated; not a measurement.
{"formula": "Mg2Ga2SeS4", "space_group": "P-3m1", "property": "point defect", "of": {"defect": "S vacancy", "site": ["S", "2d", "1/3", "2/3", 0.8084]}, "method": {"name": "r²SCAN+rVV10 supercell at one k-point, searched from several starting structures in PBEsol, corrected for its size, and set against HSE06's band edges", "program": "VASP 6.6.1, with our DFT code for the band edges and the permittivity, and pydefect 0.10.1 for the correction", "known_error": "Seven anion vacancies' levels were 0.6 eV from measured ones on average; formation energies were 0.5 eV off for Schottky and Frenkel pairs, nearly all in halides, and a like calculation of neutral oxygen vacancies was 0.8 eV off."}, "caution": "Some of these results are doubtful; see the notes after them.", "values": {"stable_charges": null, "transition_levels": null, "formation_energy_with_fermi_level_at_valence_band_top_eV": null, "formation_energy_with_fermi_level_in_mid_gap_eV": null}, "structure": {"cell": {"a": 3.734, "c": 15.343}, "sites": [["Mg", "2d", "1/3", "2/3", 0.1056], ["Ga", "2d", "1/3", "2/3", 0.6661], ["Se", "1a", 0, 0, 0], ["S", "2d", "1/3", "2/3", 0.3971], ["S", "2d", "1/3", "2/3", 0.8084]], "relaxed_in": "r²SCAN+rVV10", "starting_structure": "a calculated one, made by putting other elements into a structure from the Materials Project or the Crystallography Open Database and relaxing it with the learned potential PET-OMat"}, "ground_state": {"method": "r²SCAN+rVV10", "program": "our DFT code", "energy_above_hull_meV_per_atom": 42, "magnetic_order": "none"}, "notes_on_the_results": {"notes": ["Charges from +2 to 0 were calculated, in a supercell of 63 atoms whose images lie 9.9 Å apart. There, at one mean-value k-point, away from Γ, VASP relaxed eight defect structures with PBEsol, and then, with r²SCAN+rVV10, the best at each charge that the defect held. A relaxation stops, often at its first step in the second functional, once it is predicted to gain under 4 meV more in the first or 8 meV in the second, and that gain is counted. One that runs out of steps may have up to 50 meV left. The size correction (after Kumagai and Oba) uses a static permittivity of 7.3 to 10.8 by axis. Of two sites it is on the one that is lowest at a charge of +2, by 0.43 eV in PBEsol. Its other charges were started only there, and on another site its levels may differ.", "The band edges are HSE06's, by our DFT code, 1.3 eV apart. Aligned by the mean electrostatic potential, HSE06's valence-band top lies 0.27 eV below r²SCAN+rVV10's, and its conduction-band bottom 0.19 eV above r²SCAN+rVV10's, whose gap is 0.88 eV with the supercell's settings. Unless it is said below, a deep level stays put while those edges move, so its depth changes by that edge's shift.", "The defect's levels aren't settled, since at a charge of +2 a run didn't finish or didn't settle.", "The study goes on without counting those runs of the defect, so none of the numbers below is settled. That leaves no calculated state at a charge of +2, though one there may be stable. It may lie far lower, so any formation energy below may be far too high, and any charge beyond those that were calculated is a guess. The states that are counted give no level in the gap.", "At a charge of 0, its nearest Ga (at first 2.18 Å away) moves about 0.7 Å inwards, and its 3 nearest Mg (at first 2.53 Å away) move about 0.15 Å outwards.", "Formation energy, not settled: 1.01 eV with the Fermi level in mid-gap (1.01 eV at the valence-band top and 1.01 eV at the conduction-band bottom), under the conditions of growth that favour the defect most, with a chemical potential, counted from the element at 0 K, of −1.13 eV for S, in equilibrium with solid MgS from the Materials Project, solid MgGa₂S₄ from the Materials Project and solid GaS from the Materials Project. Under the conditions that favour it least, it costs 0.94 eV more. These energies put the crystal 42 meV per atom above its competing phases of other formulas, so it is taken as level with them, which narrows the chemical potentials' range or fixes them.", "No run was made at a negative charge, since the search stops where PBEsol shows no level of the defect's own for more electrons, so such a state isn't ruled out.", "The remaining notes are on the crystal's structure and ground state.", "At its size, the gap in r²SCAN+rVV10 is typically 20 to 40% too narrow, by our tests, and can be under half the real one."]}, "run_times": {"this_property": ["Our DFT code, r²SCAN single point (9 atoms, 72 k-points): 4 s on 4 vCPUs (Intel Xeon 6975P-C).", "Our DFT code, r²SCAN single point (9 atoms, 300 k-points): 3 s on 16 vCPUs (AMD EPYC).", "Our DFT code, r²SCAN single point with band energies, 3 runs (9 atoms, 144 k-points): from 10 s (bands at 4 k-points) to 38 s (bands at 95 k-points) on 4 vCPUs, summing to 61 s.", "Our DFT code, HSE06 single point (9 atoms, 98 k-points): 23 s on 16 vCPUs (Intel Xeon).", "Our DFT code, r²SCAN DFPT Γ-point phonons, permittivity and Born charges with their ground state (9 atoms, 144 k-points, 432-point k-mesh for the density and further k-points of its own for the field's response): 3.1 min on 4 vCPUs (Intel Xeon 6975P-C).", "pydefect, finite-size charge corrections, 6 runs: 2 s each on 4 vCPUs (Intel Xeon), summing to 12 s.", "Its runs, timed or not, include those on the perfect crystal, and any on an element, but not those behind its hull of competing phases."]}}